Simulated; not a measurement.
{"formula": "YPt", "space_group": "Pnma", "property": "relaxed structure and ground state", "method": {"name": "HSEsol", "program": "dft", "in_general": "The crystal is relaxed with density functional theory in a plane-wave PAW code, using HSEsol, a hybrid of PBEsol with a quarter of exact exchange at short range, with spin. DFT starts from a learned potential's guess (PET-MAD or PET-OMat) where that lies near the starting structure, and from the starting structure too where the guess goes far. A few collinear magnetic orders are tried wherever a moment survives, and the relaxation keeps the starting symmetry unless such an order lowers it. All this is at 0 K, for perfectly ordered crystals, without zero-point energy, spin–orbit coupling, a Hubbard U or long-range dispersion forces. Here r²SCAN relaxes each crystal first and searches its magnetic orders. HSEsol then relaxes it again on a coarser k-mesh, and its energy is corrected to the usual mesh by the change that r²SCAN shows between the two. In HSE06, where we tested it, that leaves an error of about 2 meV per atom in an insulator, and up to 20 in a metal. Where both functionals give a crystal no moments and a gap of over 0.15 eV, and r²SCAN shows that the coarser mesh displaces its structure, that is corrected in the same way.", "caveats": ["HSEsol keeps HSE06's screening length, which HSE06's authors chose partly by its agreement with 13 solids' measured band gaps."]}, "notes": ["HSEsol began from r²SCAN's result, and ran on a coarser k-mesh. Its energy is corrected to the usual mesh by the change that r²SCAN shows between the two, which in a metal leaves it uncertain by 5 to 20 meV per atom."], "values": {"volume_Å3_per_atom": 21.44, "density_g_per_cm3": 11.0, "formation_energy_eV_per_atom": -1.358, "band_gap_eV": 0.0, "magnetic_order": "none"}, "structure": {"cell": {"a": 6.923, "b": 4.507, "c": 5.496}, "sites": [["Y", "4c", 0.1818, 0.25, 0.1394], ["Pt", "4c", 0.0415, 0.25, 0.6518]], "relaxed_in": "HSEsol", "starting_structure": "a calculated one from the Materials Project", "before_relaxation": {"space_group": "Pnma", "cell": {"a": 7.046, "b": 4.514, "c": 5.552}, "sites": [["Y", "4c", 0.182, 0.25, 0.1396], ["Pt", "4c", 0.0428, 0.25, 0.6529]]}}, "notes_on_the_results": {"notes": ["Relaxed YPt: space group Pnma, 8 atoms in the primitive cell, 21.44 Å³ per atom, 11.00 g/cm³", "Neighbours: Y has 7 Pt (1 at 2.85, 5 at 2.96 and 1 at 2.98 Å) and 8 Y (2 at 3.67, 4 at 3.68 and 2 at 3.71 Å). Pt has 7 Y (1 at 2.85, 5 at 2.96 and 1 at 2.98 Å) and 2 Pt at 2.86 Å.", "Formation energy: −1.358 eV per atom, from hcp Y (space group P6_3/mmc, ferromagnetic in the lowest state that our search found in HSEsol, unlike the real metal) and fcc Pt (space group Fm-3m, ferromagnetic in the lowest state that our search found in HSEsol, unlike the real metal).", "Magnetism: no moments. No lower state with moments came from a search in r²SCAN, or from a start with high spins in HSEsol.", "r²SCAN had relaxed the crystal to 22.06 Å³ per atom.", "Band gap (HSEsol): none, so it is a metal."]}, "run_times": {"this_calculation": ["r²SCAN single point, 9 runs: from 5 s (8 atoms, 192 k-points, light settings) to 44 s (16 atoms, 96 k-points, spin-polarised, light settings) on 4 vCPUs, summing to 2.5 min.", "r²SCAN single point (8 atoms, 180 k-points, spin-polarised, light settings): 3 s on one H100 GPU.", "r²SCAN single point, 4 runs: from 6 s (8 atoms, 180 k-points, spin-polarised, light settings) to 17 s (16 atoms, 96 k-points, spin-polarised, light settings) on 16 vCPUs, summing to 39 s.", "r²SCAN relaxation (8 atoms, 224 k-points, 5 steps): 16 s on 4 vCPUs (Intel Xeon 6975P-C).", "HSEsol single point, 3 runs (8 atoms, 90 k-points): from 97 s to 2.0 min (spin-polarised) on 16 vCPUs, summing to 5.5 min.", "HSEsol relaxation (8 atoms, 90 k-points, 7 steps): 3.9 min on 16 vCPUs (AMD EPYC).", "Together these used 2.9 vCPU-hours and 3 s of an H100."]}}